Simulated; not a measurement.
{"formula": "LiZnNiF6", "space_group": "P4_2nm", "property": "effective masses", "method": {"name": "r²SCAN+U without spin–orbit coupling or phonons, as the bare bands' conductivity masses, averaged over each edge's carriers at 300 K", "program": "The DFT code and BoltzTraP2 26.3.1"}, "notes": ["A carrier's mass is the harmonic mean over directions.", "The distance to the next band is the least at one k-point, among the states within 0.1 eV of the edge.", "A density-of-states mass is that of one band with both spins which would hold as many carriers.", "The moments are held in their order, which a real crystal may have lost at 300 K. Another order, even of nearly the same energy, can halve or double a heavy mass.", "Values are capped at 50 mₑ. A heavier mass is only rough, and the interpolation's noise can make it far too light.", "These masses can depend strongly on the U, and with the same U two codes differed by a quarter in one of our tests. Real carriers in such a crystal may hop as small polarons, which are left out.", "The remaining notes are on the crystal's structure and ground state.", "In our tests on five chlorides and bromides, the gap in r²SCAN with a U was up to 1.5 eV too narrow. We have tested no fluoride, whose gap may be several eV too narrow.", "r²SCAN+U can choose the wrong magnetic order, or give one to a crystal that really has none."], "caution": "Some of these results are doubtful; see the notes after them.", "structure": {"cell": {"a": 4.53, "c": 9.17}, "sites": [["Li", "2a", 0, 0, 0], ["Zn", "2a", 0, 0, 0.3419], ["Ni", "2a", 0, 0, 0.6722], ["F", "4c", 0.1972, 0.1972, 0.5144], ["F", "4c", 0.1958, 0.1958, 0.8307], ["F", "4c", 0.2192, 0.2192, 0.1734]], "relaxed_in": "r²SCAN+U (U = 2.4 eV on Ni)", "starting_structure": "a calculated one from the Alexandria database"}, "values": {"electron_mass_mₑ": 2.9, "electron_masses_by_direction_mₑ": {"in the ab plane": 2.1, "along c": 18}, "electron_density_of_states_mass_mₑ": 2.1, "effective_density_of_conduction_states_at_300_K_per_cm3": 7.8e+19, "conduction_bottom_at": "A", "distance_to_the_next_conduction_band_of_its_spin_eV": 0.0, "distance_to_the_conduction_bottom_of_the_other_spin_eV": 1.74, "hole_mass_mₑ": 3.9, "hole_masses_by_direction_mₑ": {"in the ab plane": 2.6, "along c": "over 50"}, "hole_density_of_states_mass_mₑ": 9.8, "effective_density_of_valence_states_at_300_K_per_cm3": 7.7e+20, "valence_top_at": "X", "distance_to_the_next_valence_band_of_its_spin_eV": 0.0, "distance_to_the_valence_top_of_the_other_spin_eV": 0.5}, "ground_state": {"method": "r²SCAN+U", "program": "dft", "energy_above_hull_meV_per_atom": 17, "magnetic_order": "ferromagnetic", "kind_of_order_is_decided_in_this_method": false}, "notes_on_the_results": {"notes": ["Holes, whose edge lies at X: 2.65 mₑ in the ab plane and 110 along c, with a harmonic mean of 3.92. Their density-of-states mass, that of one band with both spins which would hold as many carriers as all their valleys do, is 9.76 mₑ. Two bands of one spin meet at the edge, to within 5 meV. The other spin's edge lies about 0.50 eV lower.", "The gap of these bands, 0.68 eV, is well under HSE06's, 2.61, but HSE06 can overstate the gaps of such compounds, so either may be the nearer.", "The remaining notes are on the crystal's structure and ground state.", "The magnetic order is undecided, since the lowest states are too close to rank with confidence."], "on_the_method": {"known_error": "We have no test on magnets or on bands as narrow as its holes', whose masses depend strongly on the functional and the U, and whose real carriers often hop as small polarons."}}, "run_times": {"this_property": ["r²SCAN+U single point with band energies, 6 runs (18 atoms, 196 k-points, spin-polarised): from 23 s (bands at 23 k-points) to 73 s (bands at 320 k-points) on 16 vCPUs, summing to 4.7 min.", "r²SCAN+U single point with band energies (18 atoms, 196 k-points, bands at 1 k-point, spin-polarised): 50 s on 4 vCPUs (Intel Xeon).", "BoltzTraP2, band interpolation and Boltzmann transport (18 atoms, 6 bands, 479 irreducible k-points): 15 s on 4 vCPUs (AMD EPYC).", "Together these used 79 vCPU-minutes."]}}